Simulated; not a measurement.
{"formula": "Rb4NaCe3S8", "space_group": "R-3m", "property": "electric field gradients and quadrupole couplings", "method": {"name": "r²SCAN+rVV10", "program": "dft", "known_error": "In our tests on 74 crystals, none a known magnet or with a U, 83 quadrupole couplings lay typically 10% from the measured ones, but small ones can be far off, and in four salts with nearly degenerate d orbitals Fe's Mössbauer splittings were mostly 1.6 to 3 times too large."}, "notes": ["The gradients are for atoms at rest. Vzz is the tensor's principal value of largest size. A coupling is the size of eQVzz/h, for the isotope's tabulated quadrupole moment Q (Stone, IAEA, INDC(NDS)-0833, 2021). A site's number counts its element's sites in the structure's order.", "Spin–orbit coupling is left out, which can move the gradients at and beside Ce. In our tests it moved some heavy elements' by next to nothing, and Bi's in Bi₂Se₃ by over half.", "The gradients are those of the magnetic state, whose order, uneven filling of the orbitals or slight distortion can give a site a gradient or an asymmetry that the structure's symmetry forbids. Where it makes a site's atoms differ, the largest is given. An NQR line leaves out the hyperfine field of that order, which would split it.", "The remaining notes are on the crystal's structure and ground state.", "r²SCAN leaves the 4f electron of trivalent Ce at the Fermi level, which can make an insulator a metal. A partly filled 4f shell has several states in r²SCAN, and a calculation can end in one that is up to 0.1 eV per atom above the lowest.", "r²SCAN+rVV10 can give a metal moments that are too large, or that the real one lacks, and can choose the wrong order."], "caution": "The crystal's structure or ground state is in some doubt; see the notes after the results.", "structure": {"cell": {"a": 8.333, "c": 22.636}, "sites": [["Rb", "3a", 0, 0, 0], ["Rb", "9e", 0.5, 0, 0], ["Na", "3b", 0, 0, 0.5], ["Ce", "9d", 0.5, 0, 0.5], ["S", "6c", 0, 0, 0.2327], ["S", "18h", 0.1579, 0.8421, 0.1023]], "relaxed_in": "r²SCAN+rVV10", "starting_structure": "a calculated one from the Alexandria database"}, "values": {"sites": {"Rb1": {"Vzz_1e21_V_per_m2": -7.43, "asymmetry": 0.0, "isotope": "87Rb", "quadrupole_coupling_size_MHz": 24.0, "highest_NQR_line_MHz": 12.0}, "Rb2": {"Vzz_1e21_V_per_m2": -5.52, "asymmetry": 0.18, "isotope": "87Rb", "quadrupole_coupling_size_MHz": 17.8, "highest_NQR_line_MHz": 8.96}, "Na": {"Vzz_1e21_V_per_m2": 0.38, "asymmetry": 0.0, "Vzz_axis": "along c", "isotope": "23Na", "quadrupole_coupling_size_MHz": 0.957, "highest_NQR_line_MHz": 0.479}, "Ce": {"Vzz_1e21_V_per_m2": null}, "S1": {"Vzz_1e21_V_per_m2": -0.16, "asymmetry": 0.0, "isotope": "33S", "quadrupole_coupling_size_MHz": 0.263, "highest_NQR_line_MHz": 0.131}, "S2": {"Vzz_1e21_V_per_m2": -1.52, "asymmetry": 0.28, "isotope": "33S", "quadrupole_coupling_size_MHz": 2.55, "highest_NQR_line_MHz": 1.29}}}, "ground_state": {"method": "r²SCAN+rVV10", "program": "dft", "energy_above_hull_meV_per_atom": 14, "magnetic_order": "ferromagnetic", "kind_of_order_is_decided_in_this_method": false}, "notes_on_the_results": {"notes": ["In 10²¹ V/m², Vzz comes out as +9.58 (asymmetry 0.11) at Ce. That isn't given as a value, since the f shell may be partly filled, and this calculation can't be relied on for which of its orbitals are filled.", "At Rb1, Rb2, S1 and S2, a coarser mesh of k-points may change the gradient by up to a quarter, or by 0.04 × 10²¹ V/m² where it is small.", "The remaining notes are on the crystal's structure and ground state.", "The magnetic order is undecided, since the lowest states are too close to rank with confidence.", "The ground state's Fermi level lies less than 0.1 eV above a gap of about 1.0 eV, with 1 electron between them for every 16 atoms, and less than 0.1 eV below a gap of about 0.4 eV, with 2 holes between them for every 16 atoms."]}, "run_times": {"this_property": ["r²SCAN+rVV10 single point with electric field gradients, 2 runs (16 atoms, spin-polarised): 2.5 min (6×6×6 k-mesh) and 5.5 min (432 k-points) on 16 vCPUs (Intel Xeon)."]}}